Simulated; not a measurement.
{"formula": "MgCd3Se4", "space_group": "P-43m", "property": "point defect", "of": {"defect": "Li on Cd's site"}, "method": {"name": "r²SCAN+rVV10 supercell at one k-point, searched from several starting structures in PBEsol, corrected for its size, and set against HSE06's band edges", "program": "VASP 6.6.1, with our DFT code for the band edges and the permittivity, and pydefect 0.10.1 for the correction", "known_error": "Twenty-four acceptors' levels were 0.26 eV from measured ones on average, and mostly too deep, and localised holes were up to 0.8 eV too deep; formation energies were 0.5 eV off for Schottky and Frenkel pairs, nearly all in halides, and a like calculation of neutral oxygen vacancies was 0.8 eV off."}, "notes": ["Charges from +1 to −1 were calculated, in a supercell of 48 atoms whose images lie 10.5 Å apart. There, at one mean-value k-point, away from Γ, VASP relaxed eight defect structures with PBEsol, and then, with r²SCAN+rVV10, the best at each charge that the defect held. A relaxation stops, often at its first step in the second functional, once it is predicted to gain under 4 meV more in the first or 8 meV in the second, and that gain is counted. One that runs out of steps may have up to 50 meV left. The size correction (after Kumagai and Oba) uses a static permittivity of 8.8.", "Only the nearest neighbours are listed, so longer bonds may be left out.", "The remaining notes are on the crystal's structure and ground state.", "The gap in r²SCAN+rVV10 is typically 20 to 30% too narrow, by our tests."], "caution": "Some of these results are doubtful; see the notes after them.", "values": {"host_band_gap_eV": 2.04, "stable_charges": [0, -1], "further_charges_may_be_stable": true, "transition_levels": [{"charges": "0/-1", "above_valence_band_eV": 0.36, "below_conduction_band_eV": 1.68, "kind": "hole localised at the defect"}], "formation_energy_with_fermi_level_at_valence_band_top_eV": {"+1": 1.21, "0": 1.1, "-1": 1.45}, "formation_energy_with_fermi_level_in_mid_gap_eV": 0.43, "growth_for_these_energies": {"favours_the_defect": "most", "chemical_potentials_from_elements_at_0_K_eV": {"Li": -2.1, "Cd": -1.39}, "in_equilibrium_with": ["the phases into which the crystal would decompose, in its place", "solid CdSe from the Materials Project", "solid Li₂Se from the Materials Project", "solid MgSe₂ from the Materials Project"]}, "unpaired_electrons": {"0": 1, "-1": 0}, "capture_of_a_carrier": {"charge_before": 0, "captures": "electron", "zero_phonon_line_eV": 1.68, "relaxation_energy_eV": 0.62, "mean_phonon_energy_meV": 21, "huang_rhys_factor": 29.7, "classical_barrier_to_nonradiative_capture_eV": 0.46, "emission_peak_if_radiative_eV": 1.06, "emission_width_at_300_K_eV": 0.43}}, "structure": {"cell": {"a": 6.057}, "sites": [["Mg", "1a", 0, 0, 0], ["Cd", "3c", 0, 0.5, 0.5], ["Se", "4e", 0.2446, 0.2446, 0.2446]], "relaxed_in": "r²SCAN+rVV10", "starting_structure": "a calculated one from the Open Quantum Materials Database"}, "ground_state": {"method": "r²SCAN+rVV10", "program": "our DFT code", "energy_above_hull_meV_per_atom": 8, "magnetic_order": "none"}, "notes_on_the_results": {"notes": ["Aligned by the mean electrostatic potential, HSE06's valence-band top lies 0.28 eV below r²SCAN+rVV10's, and its conduction-band bottom 0.21 eV above r²SCAN+rVV10's, whose gap is 1.54 eV with the supercell's settings. Unless it is said below, a deep level stays put while those edges move, so its depth changes by that edge's shift.", "At the level (0/−1) the hole is localised on a single Se (one with 2 Cd, 1 Li and 1 Mg neighbours). Its energy is taken from the orbital that it empties, in the distorted cell with that orbital filled, since r²SCAN would spread it out, and moves with the valence-band top from r²SCAN to HSE06. It isn't known whether the defect can turn positive, since no starting structure put a second hole into the first one's distortion.", "At a charge of −1, it has 4 Se at 2.54 Å, where Cd had 4 Se at 2.64 Å. At a charge of 0 the defect has the localised hole. 66% of its orbital is on one Se. The Se's bond to Mg, of 2.53 Å, lengthens by 0.09 Å, its bond to Li, of 2.54 Å, lengthens by 0.59 Å, and its 2 bonds to Cd, of 2.61 Å, lengthen by 0.09 Å. The Se moves 0.42 Å relative to those neighbours.", "At a charge of +1 it or the atoms near it can rearrange, but the best such structure that was found misses being stable by 0.11 eV where it comes nearest: it has 4 Se at 2.41 to 2.57 Å, where Cd had 4 Se at 2.64 Å, and lies 0.5 Å off the site, and 2 Se atoms have moved 1.0 Å off their sites.", "These energies put the crystal 8 meV per atom above its competing phases of other formulas, which is within the functional's error, so it is taken as level with them, which narrows the chemical potentials' range or fixes them.", "At a charge of 0 the defect can capture an electron from the conduction-band bottom, which frees 1.68 eV. The atoms then move, by 5.4 amu^½ Å in mass-weighted distance, and give 0.62 eV to phonons, so the emission peaks at 1.06 eV. Of that relaxation, 0.12 eV is the correction for the cell's size, mostly for the ions' polarisation beyond it. The motion and its forces are only those within the cell. By the forces that set off that motion, the phonons' mean energy is 21 meV, and so the Huang–Rhys factor is 30. That makes the band 0.27 eV wide at half its height in the cold, and 0.43 eV at 300 K. The two states' parabolas cross 0.46 eV up, which is the classical barrier to capture without light. Any error in HSE06's gap passes into these energies. Stiff modes rule the phonons' mean energy, so the Huang–Rhys factor is a lower bound. In our tests in GaN, this method's emission peaks were 0.15 to 0.9 eV too low.", "With the Fermi level less than 0.58 eV below the conduction-band bottom its energy is below zero, so it would form until it had pushed the Fermi level back."]}, "run_times": {"this_property": ["Our DFT code, r²SCAN single point, 2 runs (8 atoms): 5 s (54 k-points) and 8 s (256 k-points) on 4 vCPUs.", "Our DFT code, r²SCAN single point with band energies, 3 runs (8 atoms): from 3 s (54 k-points, bands at 2 k-points) to 10 s (5×5×5 k-mesh, bands at 4 k-points) on 4 vCPUs, summing to 23 s.", "Our DFT code, HSE06 single point (8 atoms, 54 k-points): 14 s on 16 vCPUs (AMD EPYC).", "Our DFT code, r²SCAN DFPT Γ-point phonons, permittivity and Born charges with their ground state (8 atoms, 5×5×5 k-mesh, further k-points of its own for the field's response): 40 s on 16 vCPUs (AMD EPYC).", "pydefect, finite-size charge corrections, 11 runs: 2 to 3 s each on 4 vCPUs (AMD EPYC), summing to 26 s.", "Its runs, timed or not, include those on the perfect crystal, and any on an element, but not those behind its hull of competing phases."]}}